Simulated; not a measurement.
{"formula": "HfFeGe", "space_group": "Pnma", "property": "relaxed structure and formation energy", "method": {"name": "r²SCAN", "program": "dft", "known_error": "On magnetic metals in our tests, it missed measured formation enthalpies by 0.08 eV per atom and volumes by 2% on average. Its competing phases and elements may have used any of our builds. Put on one zero, their energies agreed within 0.13 meV per atom in nine of ten, but about one magnetic run in fifty ended in another state."}, "notes": ["A learned potential took the relaxation's first steps, and DFT finished it. No distortion of lower symmetry was looked for, except any that an order of spins or orbitals brings, so the crystal may be unstable against one.", "The values with spin–orbit coupling rest on a further run, with no atom moved and the spins started along c. All the others leave it out.", "The hull is built from a list of measured and predicted phases of these elements, in the same method. Most of those were relaxed by a learned potential and then loosely by DFT, which in a few left the potential's cell as it was.", "In our tests the cohesive energies of 22 transition metals missed by 0.4 eV per atom on average, and a compound carries its elements' errors in proportion.", "The states at the Fermi level are averaged over about 0.1 eV.", "The formation energy is relative to hcp Hf, ferromagnetic bcc Fe and diamond Ge.", "r²SCAN puts the magnetic metals Cr, Fe and Co too low in energy beside many of their compounds, so one that has been made can seem unstable, most of all where that element is among its competing phases. In our tests, the formation energies of CoSb, Co₂P, Zr₂Co, HfCo₂, FeGe, FeSi and Cr₃Si lay about 0.1 to 0.2 eV per atom above measured ones, but those of Pt's alloys with Cr or Fe (CrPt₃, FePt, FePt₃ and Fe₃Pt) lay about as far below.", "r²SCAN can give a metal moments that are too large, or that the real one lacks, and can choose the wrong order."], "structure": {"cell": {"a": 6.61, "b": 3.69, "c": 7.728}, "sites": [["Hf", "4c", -0.042, 0.25, 0.176], ["Fe", "4c", 0.3731, 0.25, 0.9428], ["Ge", "4c", 0.2454, 0.25, 0.6305]], "relaxed_in": "r²SCAN", "before_relaxation": {"source": "a calculated one from the Alexandria database", "space_group": "Pnma", "cell": {"a": 6.411, "b": 4.078, "c": 7.024}, "sites": [["Hf", "4c", 0.0055, 0.25, 0.2039], ["Fe", "4c", 0.3431, 0.25, 0.9397], ["Ge", "4c", 0.2173, 0.25, 0.6074]]}}, "values": {"formation_energy_eV_per_atom": -0.557, "energy_above_hull_meV_per_atom": 0, "cohesive_energy_eV_per_atom": 5.53, "band_gap_eV": 0.0, "states_at_fermi_level_per_eV_per_atom": 0.27, "unenhanced_sommerfeld_coefficient_mJ_per_K2_per_mol_of_atoms": 0.64, "density_g_per_cm3": 10.82, "volume_Å3_per_atom": 15.7, "magnetic_order": "ferromagnetic", "kind_of_order_is_decided_in_this_method": true, "net_moment_μB_per_formula_unit": 2.06, "formation_energy_with_spin_orbit_eV_per_atom": -0.558, "band_gap_with_spin_orbit_eV": 0.0, "states_at_fermi_level_with_spin_orbit_per_eV_per_atom": 0.28, "dimensions_of_bonding": 3, "is_polar": false, "nearest_neighbours_Å": {"Fe–Ge": 2.47, "Hf–Ge": 2.71}, "neighbours": {"Hf": "5 Ge (2 at 2.71, 2 at 2.73 and 1 at 2.75 Å), 6 Fe at 2.98 to 3.28 Å and 4 Hf (2 at 3.33 and 2 at 3.50 Å)", "Fe": "4 Ge (2 at 2.47, 1 at 2.53 and 1 at 2.56 Å), 2 Fe at 2.65 Å and 6 Hf at 2.98 to 3.28 Å", "Ge": "4 Fe (2 at 2.47, 1 at 2.53 and 1 at 2.56 Å) and 5 Hf (2 at 2.71, 2 at 2.73 and 1 at 2.75 Å)"}, "shortest_distances_of_other_pairs_Å": {"Ge–Ge": 3.69}, "lowest_mixture_of_other_formulas": [{"formula": "Hf5Ge4", "space_group": "Pnma", "share_of_atoms": 0.536, "formation_energy_eV_per_atom": -0.763, "structure_is_from": "the Materials Project"}, {"formula": "Fe9Ge", "space_group": "C2/m", "share_of_atoms": 0.331, "formation_energy_eV_per_atom": -0.05, "structure_is_by_analogy": true}, {"formula": "Hf4Fe4Ge7", "space_group": "I4/mmm", "share_of_atoms": 0.133, "formation_energy_eV_per_atom": -0.435, "structure_is_from": "the Materials Project"}], "energy_above_that_mixture_meV_per_atom": -74}, "notes_on_the_results": {"notes": ["Another structure of this formula, one from the Materials Project in space group P-62m, lies 21 meV per atom above the crystal.", "The relaxed crystal is itself among the listed phases, one from our own calculations.", "It has no gap, as the valence and conduction bands overlap, by at least 0.47 eV.", "With spin–orbit coupling it has no gap, as the valence and conduction bands, of both spins together, overlap by at least 0.44 eV. Without it there is none, as they overlap by at least 0.47 eV. The two overlaps come from different k-points, so a change in them needn't all be the coupling's."]}, "run_times": {"relaxation_and_ground_state": ["The learned potential PET-OMat, first guess at the structure, which DFT may not use (12 atoms): 9 s on 4 vCPUs (Intel Xeon).", "r²SCAN single point, 5 runs (12 atoms): from 18 s (240 k-points, light settings) to 78 s (224 k-points, spin-polarised, light settings) on 4 vCPUs (Intel Xeon), summing to 4.3 min.", "r²SCAN single point, 20 runs (spin-polarised): from 7 s (12 atoms, 240 k-points, light settings) to 77 s (12 atoms, 480 k-points) on 16 vCPUs, summing to 8.2 min.", "r²SCAN relaxation, 5 runs (spin-polarised): from 10 s (12 atoms, 200 k-points, 3 steps) to 1.7 min (24 atoms, 120 k-points, 7 steps) on 16 vCPUs, summing to 3.2 min.", "r²SCAN single point with band energies, 5 runs (12 atoms, 480 k-points, spin-polarised): from 15 s (bands at 25 k-points) to 71 s (bands at 331 k-points) on 16 vCPUs, summing to 3.7 min.", "r²SCAN single point with density of states (12 atoms, 108 k-points, 864-point k-mesh for the density of states, spin-polarised): 17 s on 16 vCPUs (AMD EPYC).", "r²SCAN+SOC single point with density of states (12 atoms, 108 k-points, 864-point k-mesh for the density of states): 41 s on 16 vCPUs (AMD EPYC).", "r²SCAN+SOC single point with band energies (12 atoms, 108 k-points, bands at 21 k-points): 57 s on 16 vCPUs (Intel Xeon).", "Together these used 4.8 vCPU-hours."]}}